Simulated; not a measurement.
{"formula": "Ge2ON2", "space_group": "Imm2", "property": "phonon spectrum", "method": {"name": "harmonic phonons by finite displacements in r²SCAN", "program": "The DFT code for the forces and phonopy 4.13 for the interpolation, with our own scripts for the force constants and sums", "known_error": "In our tests of r²SCAN on insulators without moments, the highest optical frequency at Γ, without any longitudinal shift, was typically 1.3% from the measured one (91 crystals) and the entropy at 298 K 1.2% (62), with nine in ten within about 6 and 4%, but one soft polar mode was 30% too low."}, "notes": ["The force constants are from frozen waves at 12 distinct wavevectors, on a superlattice that is at least 11 Å across.", "The LO–TO splitting is from Born charges and ε∞ found by perturbation theory with r²SCAN.", "The optical frequencies at Γ are without the shift of the longitudinal modes.", "The sums over the modes are given whether or not the crystal survives to each temperature, and leave out anharmonicity and thermal expansion.", "An instability between the calculated wavevectors could be missed, as could a weak one to a uniform strain.", "The Debye temperature is that of a Debye spectrum with the same mean frequency, and can lie far from the usual one, which rests on the sound waves.", "The dispersion's lines are in the reciprocal axes of the conventional cell, and run from Γ up to the wave that doubles the primitive cell. A point with * is interpolated, which is least sure for the lowest branches, and can make a real mode imaginary. At ζ = 0 the longitudinal modes have their shift for that direction.", "Wavevectors q are in the reciprocal axes of the conventional cell. After ≡ comes the shortest equivalent one.", "The remaining notes are on the crystal's structure and ground state.", "The gap in r²SCAN is typically 20 to 30% too narrow, by our tests."], "caution": "The crystal's structure or ground state is in some doubt; see the notes after the results.", "structure": {"cell": {"a": 3.067, "b": 9.223, "c": 4.873}, "sites": [["Ge", "4d", 0, 0.1756, 0], ["O", "2a", 0, 0, 0.1405], ["N", "4d", 0, 0.2948, 0.3039]], "relaxed_in": "r²SCAN", "starting_structure": "a calculated one from the Alexandria database"}, "values": {"has_imaginary_modes": false, "highest_frequency_cm-1": 952, "optical_frequencies_at_gamma_cm-1": [192, 194, 221, 330, 344, 407, 503, 744, 786, 791, 800, 907], "highest_longitudinal_frequency_at_gamma_cm-1": 952, "frequencies_at_zone_boundary_cm-1": {"q = (0, 0, 1) ≡ (0, 1, 0)": [54, 61, 155, 205, 205, 230, 296, 308, 465, 521, 743, 787, 794, 893, 947], "q = (0, 1/2, 1/2)": [54, 122, 152, 196, 198, 248, 272, 351, 419, 531, 768, 769, 791, 898, 930], "q = (1/2, 1/2, 0)": [136, 201, 223, 242, 276, 306, 306, 404, 428, 480, 791, 820, 840, 848, 874], "q = (1/2, 0, 1/2)": [144, 161, 189, 242, 284, 312, 315, 414, 435, 482, 775, 782, 830, 862, 879]}, "dispersion_cm-1": {"(ζ, 0, 0)": {"ζ = 0": [0, 0, 0, 192, 221, 230, 330, 344, 407, 503, 786, 791, 800, 902, 907], "ζ = 1/4*": [67, 115, 183, 239, 267, 301, 318, 344, 396, 490, 775, 795, 829, 882, 897], "ζ = 1/2": [143, 193, 228, 233, 280, 300, 314, 403, 427, 481, 788, 823, 840, 848, 874], "ζ = 3/4*": [148, 183, 207, 225, 251, 265, 303, 312, 441, 499, 787, 806, 822, 870, 915], "ζ = 1": [54, 61, 155, 205, 205, 230, 296, 308, 465, 521, 743, 787, 794, 893, 947]}, "(0, ζ, 0)": {"ζ = 0": [0, 0, 0, 192, 194, 221, 330, 359, 451, 503, 744, 786, 800, 888, 952], "ζ = 1/4*": [20, 30, 57, 184, 199, 225, 324, 354, 453, 506, 744, 786, 799, 889, 951], "ζ = 1/2": [39, 48, 115, 172, 203, 236, 309, 340, 458, 512, 744, 787, 797, 890, 949], "ζ = 3/4*": [54, 54, 160, 169, 205, 244, 293, 322, 463, 518, 743, 787, 795, 892, 948], "ζ = 1": [54, 61, 155, 205, 205, 230, 296, 308, 465, 521, 743, 787, 794, 893, 947]}, "(0, 0, ζ)": {"ζ = 0": [0, 0, 0, 192, 194, 221, 344, 366, 407, 519, 744, 786, 791, 907, 921], "ζ = 1/4*": [57, 67, 89, 185, 193, 240, 318, 372, 405, 523, 753, 781, 790, 913, 915], "ζ = 1/2": [107, 123, 151, 152, 198, 253, 274, 389, 390, 533, 768, 769, 790, 903, 926], "ζ = 3/4*": [96, 110, 148, 188, 205, 210, 300, 341, 428, 535, 752, 781, 792, 894, 940], "ζ = 1": [54, 61, 155, 205, 205, 230, 296, 308, 465, 521, 743, 787, 794, 893, 947]}}, "density_of_states": {"bin_width_cm-1": 50, "percent_of_modes": [0, 3, 7, 9, 11, 9, 10, 4, 7, 4, 3, 0, 0, 0, 0, 13, 7, 9, 4]}, "mean_frequency_cm-1": 462, "mean_frequency_by_element_cm-1": {"Ge": 293, "O": 478, "N": 624}, "debye_temperature_of_the_mean_frequency_K": 887, "widest_gap_cm-1": 206, "branch_groups": [{"branches": 9, "range_cm-1": [0, 465], "kinetic_energy_percent": {"Ge": 58, "N": 25, "O": 17}}, {"branches": 1, "range_cm-1": [480, 537], "kinetic_energy_percent": {"O": 55, "Ge": 39}}, {"branches": 5, "range_cm-1": [743, 952], "kinetic_energy_percent": {"N": 74, "O": 18}}], "zero_point_energy_meV_per_atom": 86.0, "vibrational_free_energy_meV_per_atom": {"50 K": 86, "100 K": 85, "200 K": 78, "298 K": 65, "600 K": -8, "1000 K": -156}, "vibrational_entropy_J_per_K_mol_atoms": {"50 K": 0.8, "100 K": 3.5, "200 K": 10.0, "298 K": 15.8, "600 K": 29.5, "1000 K": 41.2}, "isochoric_heat_capacity_J_per_K_mol_atoms": {"50 K": 1.9, "100 K": 6.3, "200 K": 12.7, "298 K": 16.6, "600 K": 22.0, "1000 K": 23.8}, "isochoric_specific_heat_at_298_K_J_per_g_K": 0.439, "mean_on_site_force_constant_N_per_m": {"Ge": 510, "O": 292, "N": 379}, "rms_displacement_along_one_axis_at_298_K_Å": {"Ge": 0.064, "O": 0.09, "N": 0.077}, "rms_displacement_along_one_axis_at_0_K_Å": {"Ge": 0.034, "O": 0.058, "N": 0.052}, "rms_displacement_by_axis_at_298_K_Å": {"Ge": {"a": 0.056, "b": 0.072, "c": 0.064}, "O": {"a": 0.105, "b": 0.072, "c": 0.09}, "N": {"a": 0.061, "b": 0.093, "c": 0.073}}}, "ground_state": {"method": "r²SCAN", "program": "dft", "energy_above_hull_meV_per_atom": 31, "magnetic_order": "none"}, "notes_on_the_results": {"notes": ["The zone's boundary is listed only where a wave doubles the cell. The softest mode there has 75% of its kinetic energy on Ge and 24% on N, and moves the atoms mostly along c. N moves furthest.", "The remaining notes are on the crystal's structure and ground state.", "Another structure of this formula, a measured one (COD 1001224) in space group Cmc2_1, lies 26 meV per atom below the crystal."]}, "run_times": {"this_property": ["r²SCAN single point, 42 runs: from 7 s (5 atoms, 256 k-points) to 24 s (10 atoms, 128 k-points) on 4 vCPUs (Intel Xeon), summing to 11 min.", "r²SCAN single point, 49 runs (20 atoms, 64 k-points): 7 to 22 s each on 16 vCPUs, summing to 7.9 min.", "r²SCAN DFPT permittivity and Born charges with their ground state (5 atoms, 128 k-points, further k-points of its own for the field's response): 12 s on 4 vCPUs (Intel Xeon).", "phonopy, phonon spectrum and thermal properties from given force constants (5 atoms): 3 s on 4 vCPUs (Intel Xeon).", "phonopy, phonon density of states from given force constants (5 atoms): 2 s on 4 vCPUs (Intel Xeon).", "phonopy, phonon dispersion from given force constants (5 atoms): 1 s on 4 vCPUs (Intel Xeon).", "Together these used 2.8 vCPU-hours."]}}